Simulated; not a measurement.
{"material": "amorphous Nb₀.₆Ta₀.₄O₂.₅ on Ge", "family": "amorphous insulators on silicon, germanium and other cubic channels", "design": {"channel": "Ge", "host": "Nb", "guest": "Ta", "share": 0.4, "nitrogen": 0}, "what": "one cell of amorphous Nb₀.₆Ta₀.₄O₂.₅", "formula": "Nb17Ta11O70", "method": "Quenched from the melt with the learned potential PET-MAD, which also gave the vibrations, and relaxed with its cell in r²SCAN (our DFT code). The gap with vibrations is from one snapshot, so its difference from the gap at rest is noisy. A gap is at Γ. It passes over one filled level for every 20 anions, and up to as many empty ones that are spread over fewer than ten atoms. Our DFT code is version 0.2.0, and VASP is version 6.6.1, in our patched build r10. PET-MAD gives forces in two ways, as the gradient of its energy and by a quicker direct prediction, which needn't agree with it. This cell was quenched with the gradient, and the glasses in the method's own check against measurements with the direct forces. The optical permittivity is from r²SCAN in VASP.", "check_against_measurements": {"summary": "This method failed its check, against internal photoemission from one group on 12 channels and photoemission from seven groups on silicon. Between channels, a change in the insulator's conduction edge over the channel's valence edge was 0.68 eV off (root mean square), where 0.5 was allowed and predicting no change gives 0.70. A change of insulator was 0.69 eV off for electrons, against 0.64, and 0.87 for holes, against 0.92. Without silica, both were about twice as far off as predicting no change. Against internal photoemission, the conduction edges of insulators other than silica lay 0.5 eV too low on silicon, on average, and 0.5 eV too high on germanium. Barriers for holes were 0.7 eV too high on average, and Al₂O₃'s and HfO₂'s on silicon 0.9 to 2.3 eV too high. Nine of the alloy channels weren't compared, SiGe among them. The channel's gap, which the barrier for electrons subtracts, is unchecked, as are the density, the permittivity and the bonds.", "properties": {}}, "caveats": ["By our own rule, a cell is partly crystallised if its cations' strongest Bragg peak is over half a perfect crystal's. Glassy ones have 0.15 to 0.4 of it, and some lie between.", "The hybrid's gaps of these glasses can miss those of real films by about 2 eV either way. Silica's is 9.9 eV against a measured 8.9 (Afanas'ev and Stesmans, 2000)."], "quench_ps": 13.8, "partly_crystallised": false, "density_g_cm3": 4.807, "optical_permittivity_zz": 4.05, "gap_ev": {"r2scan": 3.614, "hse06": 4.635, "dielectric_dependent_pbe0": 5.37, "dielectric_dependent_pbe0_with_vibrations": 5.08}, "cations": {"Nb": {"anions_around": 5.235, "median_bond_angstrom": 1.935}, "Ta": {"anions_around": 5.727, "median_bond_angstrom": 1.957}}, "largest_force_left_ev_angstrom": 0.028, "structure_from_learned_potential": {"lattice_angstrom": [[11.765, 0.0, 0.0], [0.0, 11.765, 0.0], [0.0, 0.0, 11.765]], "sites_fractional": [["O", 0.7391, 0.178, 0.7361], ["Nb", 0.541, 0.7143, 0.1496], ["Nb", 0.0894, 0.799, 0.0513], ["Nb", 0.0431, 0.6695, 0.3229], ["O", 0.6433, 0.9475, 0.7248], ["O", 0.45, 0.3788, 0.9059], ["O", 0.1988, 0.173, 0.0394], ["Nb", 0.0775, 0.9958, 0.814], ["Nb", 0.1746, 0.2426, 0.1657], ["O", 0.9418, 0.3174, 0.9531], ["O", 0.0501, 0.0982, 0.6518], ["O", 0.7588, 0.866, 0.3338], ["Nb", 0.9644, 0.012, 0.5573], ["Ta", 0.7751, 0.0418, 0.8018], ["O", 0.1794, 0.2559, 0.546], ["O", 0.0005, 0.53, 0.7925], ["O", 0.3134, 0.9393, 0.3645], ["O", 0.4114, 0.8622, 0.8214], ["Ta", 0.8423, 0.2595, 0.3975], ["O", 0.3251, 0.7282, 0.4967], ["Ta", 0.7334, 0.348, 0.6712], ["Nb", 0.481, 0.9524, 0.7154], ["O", 0.762, 0.2424, 0.0589], ["O", 0.2514, 0.7767, 0.9956], ["O", 0.5563, 0.9542, 0.3553], ["O", 0.8305, 0.3369, 0.2601], ["O", 0.0545, 0.8691, 0.7224], ["O", 0.5439, 0.1757, 0.9184], ["O", 0.3229, 0.2892, 0.7355], ["Nb", 0.9415, 0.386, 0.8085], ["O", 0.731, 0.4593, 0.0972], ["O", 0.4965, 0.7327, 0.994], ["Ta", 0.1672, 0.9543, 0.3154], ["O", 0.1411, 0.9031, 0.1677], ["O", 0.6911, 0.4982, 0.6349], ["O", 0.0667, 0.716, 0.902], ["Nb", 0.6956, 0.0007, 0.2587], ["O", 0.0803, 0.6828, 0.1602], ["O", 0.089, 0.3031, 0.782], ["O", 0.1053, 0.9416, 0.9517], ["O", 0.2137, 0.077, 0.7788], ["Ta", 0.799, 0.597, 0.1165], ["O", 0.4656, 0.5654, 0.5854], ["O", 0.8791, 0.7025, 0.7085], ["O", 0.4864, 0.5583, 0.1415], ["Nb", 0.4522, 0.8528, 0.4098], ["O", 0.7403, 0.7633, 0.5402], ["O", 0.4437, 0.9159, 0.5685], ["Nb", 0.1437, 0.3827, 0.4417], ["O", 0.8923, 0.121, 0.4811], ["O", 0.68, 0.6646, 0.227], ["O", 0.7157, 0.0279, 0.9492], ["O", 0.1655, 0.1107, 0.2701], ["O", 0.5698, 0.316, 0.6968], ["O", 0.1415, 0.7836, 0.3531], ["O", 0.4486, 0.1028, 0.7348], ["O", 0.8814, 0.6448, 0.255], ["O", 0.2876, 0.3717, 0.117], ["Nb", 0.3051, 0.6176, 0.597], ["O", 0.5238, 0.3204, 0.1078], ["O", 0.642, 0.8563, 0.1187], ["O", 0.8061, 0.9897, 0.1433], ["O", 0.9336, 0.5098, 0.0816], ["O", 0.2405, 0.4812, 0.5349], ["Ta", 0.3618, 0.7144, 0.9067], ["Ta", 0.7557, 0.8021, 0.698], ["Ta", 0.7796, 0.7128, 0.3777], ["O", 0.2208, 0.3325, 0.3242], ["O", 0.058, 0.9612, 0.4407], ["Nb", 0.8801, 0.356, 0.0992], ["O", 0.345, 0.564, 0.9677], ["O", 0.5469, 0.7339, 0.4527], ["Nb", 0.1854, 0.2186, 0.6991], ["O", 0.7559, 0.7041, 0.0091], ["Nb", 0.4105, 0.442, 0.054], ["O", 0.9299, 0.0632, 0.84], ["Nb", 0.6111, 0.2, 0.0614], ["O", 0.3308, 0.6608, 0.7556], ["O", 0.9886, 0.3232, 0.4279], ["Ta", 0.7741, 0.8782, 0.0233], ["O", 0.4439, 0.7778, 0.2501], ["O", 0.8994, 0.3309, 0.6619], ["O", 0.7956, 0.8617, 0.8526], ["O", 0.751, 0.1295, 0.3281], ["O", 0.9288, 0.8337, 0.0553], ["O", 0.742, 0.3146, 0.5031], ["O", 0.704, 0.5815, 0.4344], ["O", 0.584, 0.0836, 0.1637], ["O", 0.0254, 0.2967, 0.1603], ["O", 0.779, 0.4033, 0.8188], ["Ta", 0.6126, 0.6233, 0.5663], ["Ta", 0.469, 0.2609, 0.7996], ["Nb", 0.0342, 0.6887, 0.7524], ["O", 0.0897, 0.5309, 0.3748], ["O", 0.9314, 0.721, 0.4356], ["O", 0.8409, 0.9491, 0.6495], ["O", 0.6216, 0.7139, 0.7094], ["O", 0.1392, 0.6581, 0.643]]}, "structure_after_r2scan": {"lattice_angstrom": [[11.942, -0.249, 0.314], [-0.249, 11.615, 0.072], [0.314, 0.072, 11.693]], "sites_fractional": [["O", 0.7406, 0.1835, 0.7367], ["Nb", 0.5537, 0.7057, 0.1382], ["Nb", 0.0851, 0.7938, 0.0551], ["Nb", 0.0369, 0.6656, 0.3323], ["O", 0.641, 0.9476, 0.7293], ["O", 0.457, 0.379, 0.8938], ["O", 0.1735, 0.1652, 0.0306], ["Nb", 0.0602, 0.0107, 0.8254], ["Nb", 0.17, 0.2396, 0.1567], ["O", 0.9514, 0.325, 0.9474], ["O", 0.0477, 0.1119, 0.6545], ["O", 0.7619, 0.8671, 0.3349], ["Nb", 0.9751, 0.0128, 0.5629], ["Ta", 0.7681, 0.0463, 0.8038], ["O", 0.1918, 0.2521, 0.5367], ["O", 0.9946, 0.5445, 0.7847], ["O", 0.3218, 0.9315, 0.3506], ["O", 0.4065, 0.8547, 0.8182], ["Ta", 0.847, 0.2505, 0.3965], ["O", 0.3314, 0.7204, 0.4891], ["Ta", 0.7385, 0.3518, 0.6715], ["Nb", 0.4813, 0.9479, 0.7111], ["O", 0.7695, 0.2533, 0.0535], ["O", 0.2403, 0.7707, 0.9985], ["O", 0.5592, 0.948, 0.3495], ["O", 0.8417, 0.3337, 0.2615], ["O", 0.0447, 0.888, 0.7228], ["O", 0.5444, 0.174, 0.9081], ["O", 0.3283, 0.2909, 0.7314], ["Nb", 0.9432, 0.3946, 0.8026], ["O", 0.7454, 0.4665, 0.1176], ["O", 0.4855, 0.7418, 0.9985], ["Ta", 0.177, 0.9504, 0.3149], ["O", 0.1328, 0.9009, 0.1669], ["O", 0.688, 0.5007, 0.6442], ["O", 0.0634, 0.7261, 0.8971], ["Nb", 0.6987, 0.9948, 0.257], ["O", 0.0756, 0.6777, 0.1657], ["O", 0.0944, 0.3283, 0.7614], ["O", 0.0619, 0.94, 0.9626], ["O", 0.197, 0.0933, 0.7927], ["Ta", 0.8089, 0.6117, 0.1165], ["O", 0.4583, 0.5641, 0.5951], ["O", 0.8759, 0.7133, 0.7101], ["O", 0.5062, 0.5487, 0.1278], ["Nb", 0.4528, 0.8375, 0.405], ["O", 0.7393, 0.7651, 0.5447], ["O", 0.4475, 0.9097, 0.5663], ["Nb", 0.1414, 0.3798, 0.4411], ["O", 0.9047, 0.1092, 0.4735], ["O", 0.6885, 0.672, 0.2332], ["O", 0.7084, 0.0368, 0.9547], ["O", 0.1718, 0.1089, 0.2651], ["O", 0.5755, 0.3053, 0.6853], ["O", 0.1403, 0.7819, 0.3526], ["O", 0.4371, 0.0956, 0.7298], ["O", 0.88, 0.6296, 0.2656], ["O", 0.3015, 0.3485, 0.1071], ["Nb", 0.299, 0.6154, 0.6025], ["O", 0.5376, 0.3157, 0.0894], ["O", 0.6388, 0.8676, 0.1267], ["O", 0.8173, 0.9855, 0.1352], ["O", 0.9383, 0.5241, 0.0623], ["O", 0.2317, 0.4816, 0.5477], ["Ta", 0.356, 0.7079, 0.912], ["Ta", 0.7517, 0.8036, 0.6995], ["Ta", 0.7748, 0.7094, 0.3782], ["O", 0.2155, 0.3453, 0.315], ["O", 0.0825, 0.9654, 0.4537], ["Nb", 0.8889, 0.3668, 0.0968], ["O", 0.3515, 0.558, 0.9771], ["O", 0.5523, 0.7333, 0.4598], ["Nb", 0.1888, 0.2303, 0.6943], ["O", 0.7141, 0.6994, 0.0202], ["Nb", 0.4252, 0.4288, 0.0454], ["O", 0.9192, 0.0795, 0.8425], ["Nb", 0.6249, 0.193, 0.0471], ["O", 0.3209, 0.6491, 0.765], ["O", 0.9946, 0.3124, 0.4263], ["Ta", 0.7721, 0.8725, 0.0277], ["O", 0.4587, 0.7563, 0.2545], ["O", 0.9027, 0.3434, 0.6551], ["O", 0.7893, 0.8658, 0.8592], ["O", 0.7565, 0.1217, 0.3317], ["O", 0.9033, 0.7836, 0.0679], ["O", 0.7507, 0.3108, 0.5051], ["O", 0.6969, 0.5775, 0.4426], ["O", 0.5977, 0.0902, 0.1651], ["O", 0.0302, 0.3086, 0.1546], ["O", 0.7818, 0.4024, 0.8209], ["Ta", 0.6055, 0.6215, 0.5775], ["Ta", 0.47, 0.2529, 0.7914], ["Nb", 0.0308, 0.7062, 0.7487], ["O", 0.085, 0.5325, 0.3925], ["O", 0.9259, 0.7269, 0.4363], ["O", 0.84, 0.9549, 0.6557], ["O", 0.6153, 0.7118, 0.7199], ["O", 0.1436, 0.6804, 0.6419]]}, "run_times": ["r²SCAN and HSE06 on the channel's crystal in our DFT code (8 atoms): 44 s on 16 vCPUs (Intel Xeon).", "melt and quench of the insulator on the channel with PET-MAD, 10 runs (223 atoms): 529 to 1,405 s each on 16 vCPUs (AMD EPYC, Intel Xeon).", "r²SCAN relaxation of the stack in our DFT code, 10 runs (223 atoms): 254 to 591 s each on 16 vCPUs (AMD EPYC, Intel Xeon).", "melt, quench and vibrations of the glass with PET-MAD, on its energy's gradient, 6 runs (98 atoms): 3,064 to 4,422 s each on 4 vCPUs (AMD EPYC).", "r²SCAN relaxation of the glass in our DFT code, 6 runs (98 atoms): 240 to 503 s each on 16 vCPUs (AMD EPYC, Intel Xeon).", "levels of the glass in our DFT code, once with HSE06 and twice with dielectric-dependent PBE0, 6 runs (98 atoms): 241 to 470 s each on 16 vCPUs (AMD EPYC, Intel Xeon)."]}